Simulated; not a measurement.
{"formula": "Ba2CaO2Cl2", "space_group": "I4/mmm", "property": "relaxed structure and formation energy", "method": {"name": "r²SCAN", "program": "dft", "known_error": "On oxides and halides in our tests, it missed measured formation enthalpies by 0.07 eV per atom and volumes by 1% on average. Its competing phases and elements may have used any of our builds. Put on one zero, their energies agreed within 0.13 meV per atom in nine of ten, but about one magnetic run in fifty ended in another state."}, "notes": ["A learned potential took the relaxation's first steps, and DFT finished it. No distortion of lower symmetry was looked for, except any that an order of spins or orbitals brings, so the crystal may be unstable against one.", "The hull is built from a list of measured and predicted phases of these elements, in the same method. Most of those were relaxed by a learned potential and then loosely by DFT, which in a few left the potential's cell as it was.", "The formation energy is relative to bcc Ba, fcc Ca, O₂ molecules and Cl₂ molecules.", "Our list of phases has no other structure of this formula, so none was compared.", "The gap in r²SCAN is typically 20 to 30% too narrow, by our tests."], "structure": {"cell": {"a": 4.499, "c": 15.643}, "sites": [["Ba", "4e", 0, 0, 0.3905], ["Ca", "2a", 0, 0, 0], ["O", "4c", 0, 0.5, 0], ["Cl", "4e", 0, 0, 0.1815]], "relaxed_in": "r²SCAN", "before_relaxation": {"source": "a calculated one from the Alexandria database", "space_group": "I4/mmm", "cell": {"a": 4.545, "c": 15.836}, "sites": [["Ba", "4e", 0, 0, 0.3899], ["Ca", "2a", 0, 0, 0], ["O", "4c", 0, 0.5, 0], ["Cl", "4e", 0, 0, 0.1813]]}}, "values": {"formation_energy_eV_per_atom": -2.987, "energy_above_hull_meV_per_atom": 29, "cohesive_energy_eV_per_atom": 5.05, "band_gap_eV": 3.64, "gap_is_direct": true, "least_direct_gap_eV": 3.64, "density_g_per_cm3": 4.38, "volume_Å3_per_atom": 22.62, "magnetic_order": "none", "dimensions_of_bonding": 3, "is_polar": false, "nearest_neighbours_Å": {"Ca–O": 2.25, "Ba–O": 2.83, "Ca–Cl": 2.84}, "neighbours": {"Ba": "4 O at 2.83 Å and 5 Cl (1 at 3.27 and 4 at 3.37 Å)", "Ca": "4 O at 2.25 Å and 2 Cl at 2.84 Å [CaO₄Cl₂ octahedron]", "O": "2 Ca at 2.25 Å (180° apart) and 4 Ba at 2.83 Å", "Cl": "1 Ca at 2.84 Å and 5 Ba (1 at 3.27 and 4 at 3.37 Å)"}, "shortest_distances_of_other_pairs_Å": {"Ba–Ba": 3.43, "Ba–Ca": 3.61}, "lowest_mixture_of_other_formulas": [{"formula": "Ba2OCl2", "space_group": "Ibam", "share_of_atoms": 0.714, "formation_energy_eV_per_atom": -2.935, "structure_is_by_analogy": true}, {"formula": "CaO", "space_group": "Fm-3m", "share_of_atoms": 0.286, "formation_energy_eV_per_atom": -3.219, "structure_is_from": "the Materials Project"}], "energy_above_that_mixture_meV_per_atom": 29}, "notes_on_the_results": {"notes": ["Through its 4 O and 5 Cl, Ba shares faces with 5 Ba and 4 Ca, edges with 4 Ba, and corners with 8 Ba and 1 Ca. Through its 4 O and 2 Cl, Ca shares faces with 8 Ba, and corners with 2 Ba and 4 Ca (Ca–O–Ca 180°).", "No moments survive from a start with parallel spins.", "The band gap is direct, at the zone-boundary point k = (0, 0, 1). The valence bands are as high at Γ, to within 0.01 eV. Here k is in the reciprocal axes of the conventional cell."]}, "run_times": {"relaxation_and_ground_state": ["The learned potential PET-MAD, first guess at the structure, which DFT may not use (7 atoms): 10 s on 4 vCPUs (AMD EPYC).", "r²SCAN single point, 2 runs (7 atoms): 8 s (243 k-points) and 9 s (75 k-points, spin-polarised) on 4 vCPUs (Intel Xeon).", "r²SCAN relaxation (7 atoms, 75 k-points, 4 steps): 8 s on 4 vCPUs (Intel Xeon).", "r²SCAN single point with band energies, 2 runs (7 atoms, 75 k-points): 7 s (bands at 6 k-points) and 10 s (bands at 55 k-points) on 4 vCPUs (Intel Xeon).", "Together these used 3.5 vCPU-minutes."]}}